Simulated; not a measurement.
{"formula": "Li4ScOsO6", "space_group": "C2", "property": "magnetic ordering temperature, exchange couplings and magnons", "method": {"name": "r²SCAN fit to collinear orders' energies, with a classical Monte Carlo", "program": "The DFT code and UppASD 6.0.2", "known_error": "On insulators in our tests, it came within a quarter of the measured ordering temperature for 8 of 17, and was mostly too high."}, "notes": ["The couplings are from the energies of collinear orders, with the relaxed crystal held. 10 runs were made, in cells of up to 24 atoms. The k-meshes have 45 to 48 points.", "They are fitted to E = −Σ J e·e over pairs of unit vectors, so a positive J favours parallel spins. There are 5 couplings, out to 6.7 Å, which take in those of longer bonds. They have as many terms as there are energies, so nothing tests the fit.", "The magnons are from linear spin-wave theory without anisotropy.", "The Curie–Weiss temperature is much rougher than an ordering temperature, and can have the wrong sign where couplings compete.", "A coupling's neighbours are the number of such pairs that an atom of its first site has, on average.", "With the same couplings, quantum spins S would have mean-field and Curie–Weiss temperatures (S + 1)/S times as large as these classical ones.", "The values leave out spin–orbit coupling.", "The remaining notes are on the crystal's structure and ground state.", "With spin–orbit coupling a gap in r²SCAN is usually too narrow, so it needn't be nearer the real one than the gap without.", "The magnetic orders were compared without spin–orbit coupling, which is strong on Os, and can change which is lowest.", "r²SCAN can choose the wrong magnetic order, or give one to a crystal that really has none."], "caution": "Some of these results are doubtful; see the notes after them.", "values": {"neel_temperature_K": 14, "mean_field_temperature_K": 22, "curie_weiss_temperature_K": -43, "model_keeps_the_order": true, "magnon_bandwidth_meV": 4.8, "fastest_magnon_speed_km_per_s": 3.0, "slowest_magnon_speed_km_per_s": 1.3, "mean_spins_with_what_they_induce_μB": {"Os": 3.0}, "chief_couplings": [{"pair": "Os–Os", "distance_Å": 5.14, "neighbours": 2, "spins": "opposed", "J_meV": -1.44}, {"pair": "Os–Os", "distance_Å": 5.18, "neighbours": 2, "spins": "parallel", "J_meV": -0.7}, {"pair": "Os–Os", "distance_Å": 5.18, "neighbours": 4, "spins": "opposed", "J_meV": -0.69}, {"pair": "Os–Os", "distance_Å": 5.95, "neighbours": 2, "spins": "opposed", "J_meV": -1.4}, {"pair": "Os–Os", "distance_Å": 6.66, "neighbours": 4, "spins": "parallel", "J_meV": -0.32}]}, "structure": {"cell": {"a": 5.183, "b": 8.977, "c": 5.138, "beta": 109.54}, "sites": [["Li", "2a", 0, 0, 0], ["Li", "2a", 0, 0.317, 0], ["Li", "2a", 0, 0.6422, 0], ["Li", "2b", 0, 0.1554, 0.5], ["Sc", "2b", 0, 0.822, 0.5], ["Os", "2b", 0, 0.4882, 0.5], ["O", "4c", 0.2295, 0.6474, 0.737], ["O", "4c", 0.2369, 0.4857, 0.2682], ["O", "4c", 0.2383, 0.3344, 0.7343]], "relaxed_in": "r²SCAN", "starting_structure": "a calculated one from the Open Quantum Materials Database"}, "ground_state": {"method": "r²SCAN", "program": "dft", "energy_above_hull_meV_per_atom": 5, "magnetic_order": "antiferromagnetic"}, "notes_on_the_results": {"notes": ["All of one atom's couplings add up to: Os +5.77 meV. In such a sum each counts as positive where it favours this order. In the model, parallel spins lie 8.4 meV per spin above this order, with the structure held.", "In the model this order is stable against every small turn, so no spiral, canting or other order lies lower.", "Couplings that oppose this order cancel 32% of those that favour it. The Monte Carlo's figure is sensitive to errors in that share.", "The remaining notes are on the crystal's structure and ground state.", "Without a U, the gap in r²SCAN of a compound with moments on an open d shell can be several times too narrow."]}, "run_times": {"this_property": ["r²SCAN single point, 6 runs (24 atoms, spin-polarised): from 12 s (45 k-points) to 15 s (48 k-points) on 4 vCPUs (AMD EPYC), summing to 83 s.", "r²SCAN single point, 4 runs (24 atoms, 48 k-points, spin-polarised): 7 to 14 s each on 16 vCPUs, summing to 41 s.", "UppASD, classical Heisenberg Monte Carlo temperature scan with the model's ground state and spin waves (2 spins and 14 couplings per cell, supercells of some thousands of spins): 18 s on 16 vCPUs (AMD EPYC).", "Together these used 21 vCPU-minutes."]}}